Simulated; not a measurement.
{"formula": "Sr3Bi2V3O14", "space_group": "P-1", "property": "orbital make-up of the electronic states", "method": {"name": "r²SCAN, with Löwdin's projections of the states", "program": "our DFT code", "known_error": "In our tests on 61 crystals, our DFT code and VASP agreed within 0.05 eV on a centre and 1 point on a share nine times in ten, but another choice of orbitals often changes a share by 10 to 60% of itself, and typically moves a centre by 0.1 eV, or by 0.3 for an early metal's d and 0.7 for a metal's p."}, "notes": ["Our DFT code projects the states on free atoms' orbitals, made orthogonal by Löwdin's method, and our own script averages over energy, so counts and shares are approximate.", "A shell's centre is the mean energy of the middle 80% of its filled states, over all its element's atoms, and its marks are the means around their 10% and 90% points. Its count includes its share of the bonds, so a formally empty shell has one too.", "What a shell has below the lowest energy that is counted, as in the 2s bands of N, O and F, is left out, so its count can be short.", "Energies are from the Fermi level, and states are counted down to −12 eV, or −17 for Bi 6s. A shell may have gaps between its marks, so its centre is a mean and needn't be a level. Weight in a distant band can pull a mark far out, and the centre too.", "Densities of states are of both spins, and are converged to about 5%, except beside narrow peaks and in dips. Those at the Fermi level are averaged over about 0.1 eV, so beside a steep edge they take in its tail.", "The rest of the states lies in shells that aren't named, such as most elements' outer s, or in no orbital, as between the atoms. Most metals' empty p shells aren't projected on, so their neighbours' counts and shares take in part of that weight.", "The empty d shell of Sr is projected on for the shares, and not for the counts.", "The d shell of Sr is wide enough to take in part of the neighbours' states, so its weight at the Fermi level can be too high.", "These states are calculated without spin–orbit coupling, which would split Bi 6p."], "caution": "The crystal's structure or ground state is in some doubt; see the notes after the results.", "structure": {"cell": {"a": 7.039, "b": 7.122, "c": 13.819, "alpha": 96.7, "beta": 97.23, "gamma": 108.57}, "sites": [["Sr", "2i", 0.2483, 0.2082, 0.4566], ["Sr", "2i", 0.26, 0.6586, 0.6821], ["Sr", "2i", 0.2547, 0.0888, 0.9412], ["Bi", "2i", 0.2467, 0.9055, 0.2005], ["Bi", "2i", 0.2449, 0.379, 0.1828], ["V", "2i", 0.1987, 0.6616, 0.4177], ["V", "2i", 0.2624, 0.6136, 0.9422], ["V", "2i", 0.2611, 0.1516, 0.7058], ["O", "2i", 0.0258, 0.3422, 0.5536], ["O", "2i", 0.0883, 0.1897, 0.7778], ["O", "2i", 0.1298, 0.0782, 0.1033], ["O", "2i", 0.1546, 0.4016, 0.9876], ["O", "2i", 0.1092, 0.6737, 0.8514], ["O", "2i", 0.1335, 0.4396, 0.3343], ["O", "2i", 0.147, -0.0106, 0.6003], ["O", "2i", 0.2942, 0.8724, 0.364], ["O", "2i", 0.349, 0.818, 0.0361], ["O", "2i", 0.3517, 0.2017, 0.2781], ["O", "2i", 0.3685, 0.6561, 0.5156], ["O", "2i", 0.3993, 0.0357, 0.7771], ["O", "2i", 0.416, 0.3726, 0.6842], ["O", "2i", 0.4727, 0.6069, 0.8944]], "relaxed_in": "r²SCAN", "starting_structure": "a calculated one from the Materials Project"}, "values": {"filled_shells": {"Bi 6s": {"electrons_per_atom": 1.6, "centre_eV": -8.26, "lower_mark_eV": -9.9, "upper_mark_eV": -1.1}, "Bi 6p": {"electrons_per_atom": 1.3, "centre_eV": -3.8, "lower_mark_eV": -4.8, "upper_mark_eV": -1.4}, "V 3d": {"electrons_per_atom": 3.0, "centre_eV": -3.39, "lower_mark_eV": -4.3, "upper_mark_eV": -2.2}, "O 2p": {"electrons_per_atom": 4.9, "centre_eV": -2.35, "lower_mark_eV": -4.1, "upper_mark_eV": -0.9}}, "states_at_the_fermi_level_per_eV_per_atom": 0.21, "mean_states_per_eV_per_atom_in_ranges_from_the_fermi_level": {"−1.5 to 0 eV": 0.65, "−0.3 to 0 eV": 0.15, "0 to 0.3 eV": 0.15, "0 to 1.5 eV": 0.03}, "shares_at_the_fermi_level_percent": {"O 2p": 70, "Bi 6s": 18, "Bi 6p": 6, "V 3d": 2, "Sr 4d": 1, "the rest": 3}, "states_at_the_fermi_level_per_eV_per_atom_of_its_element": {"Sr 4d": 0.013, "Bi 6s": 0.42, "Bi 6p": 0.13, "V 3d": 0.034, "O 2p": 0.23}}, "ground_state": {"method": "r²SCAN", "program": "our DFT code", "energy_above_hull_meV_per_atom": 50, "magnetic_order": "none"}, "notes_on_the_results": {"notes": ["Within 1.5 eV of the Fermi level the density of states, per eV and atom and averaged over about 0.1 eV, is highest (1.21) at −0.95 eV. Within 1.5 eV of the Fermi level it is lowest (0.000) at the upper end of that range.", "The remaining notes are on the crystal's structure and ground state.", "The crystal's relaxation moved far from the starting structure.", "The ground state's Fermi level lies about 0.2 eV below a gap of about 2.9 eV, with 2 holes between them for every 44 atoms. A functional without exact exchange, or a high symmetry, can spread out a carrier that the real crystal traps."]}, "run_times": {"this_property": ["Our DFT code, r²SCAN single point with density of states, 2 runs (44 atoms, 108 k-points, 500-point k-mesh for the density of states): 9.8 to 11 min each on 16 vCPUs (Intel Xeon).", "Of these, the runs added for the analysis of the shells (methods run: r²SCAN) used 2.9 vCPU-hours.", "Of these, the runs added for the analysis of the Fermi level (methods run: r²SCAN) used 2.6 vCPU-hours.", "A calculation may also rest on runs that weren't added for it."]}}